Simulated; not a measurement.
{"material": "amorphous As₁₄Se₅₂Te₃₄", "family": "selector and phase-change alloys", "design": {"base": "Se", "second": "As", "second_percent": 14, "third": "Te", "third_percent": 34, "fourth": null, "fourth_percent": 0}, "nominal_atomic_percent": {"As": 14.0, "Se": 52.0, "Te": 34.0}, "method": "A learned potential (a NEP) made 4 melts of about 100 atoms at 1400 K. The DFT code then cooled them on r²SCAN+rVV10's own forces, from 1200 to 300 K at 14 K/ps under 0.3 GPa, at Γ, with large-core PAW datasets, a cutoff of 300 eV, a smearing of 0.15 eV, steps of 10 fs and a loose convergence of the electrons. It then relaxed the atoms and the volume at 0 K, with its usual datasets. The load was chosen to bring six trial glasses near their measured densities when a learned potential cooled them. So fast a quench leaves more disorder than a real glass has, and the composition may really crystallise or unmix. The DFT code calculated the cells in r²SCAN+rVV10 at Γ, without spin. A cell counts as relaxed if no force is over 0.15 eV/Å. A learned potential proposes how the ions follow a strain or a field, and directions in which it slides are pinned. That can leave one cell's modulus a fifth too high. The moduli are Voigt's averages, an upper bound. Neighbours are counted within 0.4 Å of the sum of their covalent radii but not across four-membered rings, and their means are over the atoms. The mean bond length averages each kind of bond's median. The formation energy is from the elements' crystals, in the same build and at the same cutoff but on their own k-meshes, with no correction. The electrons' responses are plain r²SCAN's. ε∞ and the Born charges are by perturbation theory, on a shifted 2×2×2 mesh. The spectrum is the DFT code's, of independent electrons on a 2×2×2 mesh, with the empty bands raised by HSE06's shift. Tauc's line is fitted where α is 100,000 to 400,000 per cm. The index is at 1550 nm, from that spectrum alone. The index leaves out the defects' absorption, below the Tauc gap or under 0.25 eV in r²SCAN. From that cut up to the foot of the range of Tauc's fit, or to 0.2 eV above the cut if that is higher, ε₂ is capped by a curve of Tauc's form, (1 − cut/E)², which is scaled to meet the spectrum there, so that ε₂ falls to zero with no step. That shape is a choice. The index's standard error holds the cut and the cap still. A nearly gapless cell's index can be a fifth from the others'. In plain r²SCAN the mean gap of the cells is 0.92 eV at Γ, but 0.81 eV on the spectrum's mesh, so a gap at Γ can overstate a cell's band gap.", "check_against_measurements": "None of these values has been checked against measurements.", "density_g_per_cm3": {"mean": 4.821, "standard_error": 0.026, "cells": 4}, "youngs_modulus_gpa": null, "refractive_index": {"mean": 3.169, "standard_error": 0.063, "cells": 4}, "static_dielectric_constant": {"mean": 14.178, "standard_error": 1.16, "cells": 4}, "tauc_gap_ev": {"mean": 1.119, "standard_error": 0.046, "cells": 4}, "mean_coordination": {"mean": 2.185, "standard_error": 0.017, "cells": 4}, "mean_bond_length_angstrom": {"mean": 2.523, "standard_error": 0.004, "cells": 4}, "formation_energy_ev_per_atom": {"mean": 0.05, "standard_error": 0.003, "cells": 4}, "reuss_lower_bound_on_youngs_modulus_gpa": null, "neighbours": {"As": {"As": {"number": 0.071, "median_distance_angstrom": 2.478}, "Se": {"number": 2.5, "median_distance_angstrom": 2.422}, "Te": {"number": 0.429, "median_distance_angstrom": 2.663}}, "Se": {"As": {"number": 0.673, "median_distance_angstrom": 2.422}, "Se": {"number": 0.5, "median_distance_angstrom": 2.368}, "Te": {"number": 0.837, "median_distance_angstrom": 2.569}}, "Te": {"As": {"number": 0.176, "median_distance_angstrom": 2.663}, "Se": {"number": 1.279, "median_distance_angstrom": 2.569}, "Te": {"number": 0.662, "median_distance_angstrom": 2.771}}}, "spectrum": {"note": "Near and below the gap it includes the defect states that so fast a quench leaves. There one cell's transition can dominate, and so coarse a mesh can exaggerate it.", "photon_energy_ev": [0.1, 0.6, 1.1, 1.6, 2.1, 2.6, 3.1, 3.6, 4.1], "epsilon_2": [0.0, 0.0, 0.035, 2.809, 6.709, 9.717, 11.386, 11.193, 10.175]}, "each_cells_hse06_gap_between_levels_at_gamma_ev": [1.403, 1.333, 1.213, 1.307], "hse06_shift_of_the_spectrum_ev": 0.438, "each_cells_refractive_index": [3.073, 3.203, 3.329, 3.064], "notes_on_the_results": {"why_null": "Values of youngs_modulus_gpa and reuss_lower_bound_on_youngs_modulus_gpa that aren't known to be sound are left out.", "remarks": ["HSE06's highest filled and lowest empty levels at Γ may be a defect's.", "HSE06's shift is how much further apart it puts the six levels on each side of the gap, on average, than r²SCAN does.", "Tauc's line is fitted to the cells' mean r²SCAN spectrum of independent electrons, raised by HSE06's shift, where α is 100,000 to 400,000 cm⁻¹.", "The cells that have a spectrum have a mean density of 4.821 g/cm³.", "The index depends on the place and the shape of its cut. With a linear ramp from 0.2 eV below the cut to 0.2 eV above it, in place of the cap, it would be 3.169."]}, "run_times": ["melt and quench on a learned NEP in LAMMPS, and an anneal on PET-MAD-S 1.6, of which only 4 hot melts are used here, 6 runs (100 atoms): 955 to 1,191 s each on 4 vCPUs (AMD EPYC).", "r²SCAN+rVV10 dynamics in the DFT code, for one of a quench's four stages, 16 runs (100 atoms): 163 to 266 s each on one H100.", "r²SCAN+rVV10 relaxation, 4 runs (100 atoms): 150 to 432 s each on 8 vCPUs (AMD EPYC, Intel Xeon).", "r²SCAN optical spectrum and HSE06 levels in the DFT code, 4 runs (100 atoms): 137 to 323 s each on 16 vCPUs (AMD EPYC, Intel Xeon).", "r²SCAN+rVV10 elastic constants in the DFT code, with the ions' moves proposed by the learned potential PET-MAD-S 1.6, 4 runs (100 atoms): 309 to 733 s each on 16 vCPUs (AMD EPYC, Intel Xeon).", "r²SCAN response to a field in the DFT code, 4 runs (100 atoms): 22 to 32 s each on one H100.", "r²SCAN+rVV10 force constants in the DFT code, along moves proposed by the learned potential PET-MAD-S 1.6, 4 runs (100 atoms): 139 to 375 s each on 16 vCPUs (AMD EPYC, Intel Xeon)."]}